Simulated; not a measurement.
{"formula": "Ti2TaPt", "space_group": "Ama2", "property": "Bader charges", "method": {"name": "r²SCAN, with Bader's analysis of the density", "program": "our DFT code", "known_error": "In our tests on over 100 crystals, our DFT code's and VASP's mean charges of an element differed by 0.01 e in the median, and by about 0.3 e at most, in perchlorates, where our DFT code's match a calculation with all the electrons."}, "notes": ["Sites are numbered by element in the order of the structure's list, and are given only where an element's atoms differ by 0.05 e or more.", "A Bader charge is not an oxidation state: in a salt it's usually smaller, and in an alloy it also counts how the atoms share the space.", "Our own script averages the atoms' charges, and gives any maximum of the density on a bond between two like atoms of a non-metal or metalloid to those atoms.", "Electrons between the atoms, as in an electride, count as an atom's unless the density has a maximum there.", "The values leave out spin–orbit coupling."], "caution": "The crystal's structure or ground state is in some doubt; see the notes after the results.", "structure": {"cell": {"a": 5.056, "b": 7.178, "c": 7.163}, "sites": [["Ti", "4a", 0, 0, 0], ["Ti", "4b", 0.25, 0.1234, 0.3703], ["Ta", "4b", 0.25, 0.3742, 0.1197], ["Pt", "4b", 0.25, 0.2487, 0.7473]], "relaxed_in": "r²SCAN", "starting_structure": "a calculated one from the Open Quantum Materials Database"}, "values": {"mean_charges_e": {"Ti": 1.1, "Ta": 0.34, "Pt": -2.54}, "charges_of_unlike_sites_e": {"Ti1": 1.05, "Ti2": 1.15}, "mean_basin_volumes_Å3": {"Ti": 10.9, "Ta": 17.5, "Pt": 25.6}}, "ground_state": {"method": "r²SCAN", "program": "our DFT code", "energy_above_hull_meV_per_atom": 0, "magnetic_order": "antiferromagnetic", "kind_of_order_is_decided_in_this_method": false}, "notes_on_the_results": {"notes": ["The remaining notes are on the crystal's structure and ground state.", "The magnetic order is undecided, since the lowest states are too close to rank with confidence. Only some starts reach its moments, and DFT often gives such a metal moments that the real one lacks, so this one's may not be real."]}, "run_times": {"this_property": ["Our DFT code, r²SCAN single point with Bader charges (16 atoms, 384 k-points, spin-polarised): 1.9 min on 16 vCPUs (AMD EPYC)."]}}